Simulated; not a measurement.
{"formula": "Pb2Bi2S5", "space_group": "P-3m1", "property": "band gap", "method": {"name": "HSE06, without phonons or spin–orbit coupling, but for the values that name the coupling", "program": "dft", "known_error": "In our tests on 56 compounds of Tl, Pb or Bi, HSE06 without spin–orbit coupling missed the measured gap by 0.5 eV on average, and was usually too wide."}, "notes": ["The change that spin–orbit coupling makes to the gap is from HSE06 made self-consistent with it.", "The gap with the coupling is the one to compare with measurement.", "In our tests on 16 gaps under 4 eV, HSE06 with the coupling was 0.2 eV narrower than measured on average, and it can be 1 eV narrower in an ionic crystal.", "The remaining notes are on the crystal's structure and ground state.", "The ground state's two gaps alone don't show whether spin–orbit coupling has inverted the bands."], "caution": "Some of these results are doubtful; see the notes after them.", "values": {"band_gap_eV": 1.27, "gap_type": "direct", "valence_top_at": "Γ", "conduction_bottom_at": "Γ", "least_direct_gap_eV": 1.27, "band_gap_with_spin_orbit_eV": 0.69, "least_direct_gap_with_spin_orbit_eV": 0.69}, "structure": {"cell": {"a": 4.089, "c": 16.252}, "sites": [["Pb", "2d", "1/3", "2/3", 0.1093], ["Bi", "2c", 0, 0, 0.3308], ["S", "1a", 0, 0, 0], ["S", "2d", "1/3", "2/3", 0.4156], ["S", "2d", "1/3", "2/3", 0.7826]], "relaxed_in": "r²SCAN+rVV10", "starting_structure": "a calculated one from the Alexandria database"}, "ground_state": {"method": "r²SCAN+rVV10", "program": "dft", "energy_above_hull_meV_per_atom": 23, "band_gap_eV": 1.04, "band_gap_with_spin_orbit_eV": 0.49, "magnetic_order": "none"}, "notes_on_the_results": {"notes": ["In so narrow a gap the coupling may have inverted the bands, which this calculation doesn't check."]}, "run_times": {"this_property": ["HSE06 single point with band energies, 3 runs (9 atoms): from 14 s (98 k-points, bands at 5 k-points) to 28 s (72 k-points, bands at 3 k-points) on 16 vCPUs, summing to 69 s.", "HSE06+SOC single point with band energies (9 atoms, 72 k-points, bands at 1 k-point): 79 s on 16 vCPUs (AMD EPYC).", "Together these used 39 vCPU-minutes."]}}